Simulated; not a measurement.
{"formula": "SrLaCuGaO5", "space_group": "Cm", "property": "magnetic ground state among collinear orders", "method": {"name": "r²SCAN+U (U = 3 eV on Cu)", "program": "dft", "known_error": "It can choose the wrong order, or give one to a crystal that really has none, and on three antiferromagnets of divalent Cu in our tests, r²SCAN with a U made the strongest coupling 1.3 to 1.9 times the measured one. Its competing phases and elements may have used one too. Put on one zero, their energies agreed within 0.13 meV per atom in nine of ten, but about one magnetic run in fifty ended in another state."}, "notes": ["The moments are spins alone, and a site's is that within a sphere whose radius is about 0.4 of its atom's shortest bond.", "In our tests on ten oxides and oxychlorides of divalent Cu, the gap in r²SCAN with a U missed measured ones by 0.4 eV on average, and was from 1.0 too narrow to 0.4 too wide."], "caution": "Some of these results are doubtful; see the notes after them.", "structure": {"cell": {"a": 7.701, "b": 16.458, "c": 5.346, "beta": 133.8}, "sites": [["Sr", "4b", 0, 0.14, 0], ["La", "4b", 0.0351, 0.3531, 0.0371], ["Cu", "4b", 0.0188, 0.2498, 0.5179], ["Ga", "2a", 0.0753, 0, 0.6149], ["Ga", "2a", 0.4418, 0, 0.4736], ["O", "2a", 0.1347, 0, 0.0204], ["O", "2a", 0.3875, 0, 0.7757], ["O", "4b", 0.0619, 0.3998, 0.5237], ["O", "4b", 0.2661, 0.2449, 0.0166], ["O", "4b", 0.2705, 0.2433, 0.5211], ["O", "4b", 0.4429, 0.4015, 0.4142]], "relaxed_in": "r²SCAN+U (U = 3 eV on Cu)", "starting_structure": "a calculated one from the Alexandria database"}, "values": {"magnetic_order": "antiferromagnetic", "kind_of_order_is_decided_in_this_method": true, "net_moment_μB_per_formula_unit": 0.0, "site_moments_μB": {"Cu": [0.6, -0.6]}, "list_of_orders": [{"order": "the ground state's order (spins opposed in all of the Cu–Cu pairs at 3.87 Å, none at 5.35 Å and all at 8.20 Å)", "energy_meV_per_magnetic_atom": -174}, {"order": "spins opposed in all of the Cu–Cu pairs at 3.87 Å, none at 5.35 Å and none at 8.20 Å", "energy_meV_per_magnetic_atom": -174}, {"order": "spins opposed in half of the Cu–Cu pairs at 3.87 Å, all at 5.35 Å and all at 8.20 Å", "energy_meV_per_magnetic_atom": -100}, {"order": "spins opposed in half of the Cu–Cu pairs at 3.87 Å, all at 5.35 Å and none at 8.20 Å", "energy_meV_per_magnetic_atom": -100}, {"order": "parallel spins", "energy_meV_per_magnetic_atom": 0}]}, "ground_state": {"method": "r²SCAN+U", "program": "dft", "energy_above_hull_meV_per_atom": 9}, "notes_on_the_results": {"notes": ["By their coarse meshes of k-points, the list's energies can be several meV off.", "Another structure of this formula, one from the Materials Project in space group Cc, lies 6 meV per atom below the crystal.", "Spins are opposed in all of the Cu–Cu pairs at 3.86 Å and in none at 5.35 Å. The spins form alternating (110) layers, 2.6 Å apart. The pairs that O bridges at over 140° are Cu–O–Cu at 3.86 Å (173 to 175°), all opposed.", "This is the lowest state found from 13 collinear starts. The list's distances and energies, per Cu, are from rougher runs with fewer k-points, on the structure relaxed from parallel spins. With the two compared states relaxed and with the full k-points, this state lies 181 meV per Cu below parallel spins. The list leaves out further states, from −98 up. In the list, the state at 0 is a metal.", "The electrons with a U may settle in several states, and this is the lowest that a search found in this cell."]}}